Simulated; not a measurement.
{"material": "amorphous SiO₂/largely crystalline HfO₂ with an oxide layer of 75% Sn and 25% Ca", "family": "dipole layers between amorphous silica and largely crystalline hafnia", "design": {"dopant": "Ca", "codopant": "Sn", "share": 75}, "added_cations_1e14_per_cm2": {"Ca": 1.81, "Sn": 5.44}, "method": "Learned potentials made this structure. NEP89 quenched the two films, and PET-MAD relaxed them, and then, with every mass set to 25 u, melted the middle of the stack at 5000 K, held it at 3200 K for 4.5 ps, cooled it to 1400 K in 9 ps and then to 100 K, and relaxed it. r²SCAN at 500 eV (PAW, Γ point, dipole correction) then relaxed it for up to 12 steps, towards 0.12 eV/Å. Atoms tagged 0 stayed where the potentials put them, and those tagged 2 moved as one body. The undoped stacks' and crystalline oxides' values were calculated beforehand in the DFT code, with the same PAW files. A threshold shift is the vacuum step of a blank, which is the same stack with a layer of HfO₂, less this stack's.", "check_against_measurements": "This method missed its check: for six elements, differences between mean shifts were 0.32 V off, where 0.25 was allowed and predicting no change gives 0.44. That supports a large change's direction, and not its size. The other quantities are unchecked. No measured shift was compared for Ca. No measured shift was compared for Sn.", "limits": "There is no silicon channel, gate metal or fixed charge, and the layer was put at the interface by hand. The potentials have no explicit long-range electrostatics. PET-MAD's energies favour large dipoles more than r²SCAN's do, so it probably exaggerates differences between layers. The slab's free faces can set its gap. The melt's height is fixed by an assumed volume for each oxide, which the added thickness mostly repeats.", "note": "This is one small glass. Its step scatters from glass to glass by 0.6 to 1.2 V, depending on the layer, so only the mean of many is a prediction. A state's shares are as the DFT code divides it among the atoms, and another division would give other shares.", "zero_of_the_shifts": "The blank only adds HfO₂ to HfO₂, which should shift nothing, yet its vacuum step lies 0.26 ± 0.05 V from that of the stack with no layer, for an unknown cause. So the zero of these shifts is unsure by about that much, and those from the blank were mostly more negative than the measured ones. This layer's mean shift is negative from the blank and positive from the stack with no layer, so the calculation doesn't show which way it moves a threshold.", "threshold_shift_of_all_cells_V": {"mean": -0.205, "standard_error": 0.081, "cells": 120, "mean_from_the_stack_with_no_layer": 0.043}, "r2SCAN": {"vacuum_step_hafnia_less_silica_eV": -1.643, "slab_gap_eV": 3.079, "highest_filled_state_shares": {"O": 0.96, "Si": 0.0, "Hf": 0.04, "Ca": 0.0, "Sn": 0.0}, "lowest_empty_state_shares": {"O": 0.61, "Si": 0.01, "Hf": 0.06, "Ca": 0.01, "Sn": 0.31}, "threshold_shift_V": -0.017, "largest_force_left_eV_per_angstrom": 0.078, "dopants": {"Ca": {"effective_coordination_number": 3.89, "oxygen_bond_angstrom": 2.317, "share_of_its_oxygens_on_Si": 0.38, "share_of_its_oxygens_on_Hf": 0.62}, "Sn": {"effective_coordination_number": 4.92, "oxygen_bond_angstrom": 2.034, "share_of_its_oxygens_on_Si": 0.13, "share_of_its_oxygens_on_Hf": 0.7}}, "Si_O_Si_bridges": 45, "oxygens_on_one_Si": 6, "O_O_bonds": 0}, "structure_from_the_learned_potentials": {"cell_angstrom": [10.5, 10.5, 29.0], "elements": "O O O O O O Si O O O O Si O Si O O O O O O Si Si O O O Si O O Si Si O O Si O O O Si Si O O O Si O Si O Si O O O O O Si Si Si O O Si Si O Si O Si O Si O O O Si O O O Si O Hf Hf O O Hf O Hf Hf O O Hf O O Hf O O O O O Hf Hf Hf O O O O O O Hf O Hf O O O Hf O Hf O Hf Hf Hf O O Hf O O O O O O Hf O O O O O O O O Hf O O O Hf Hf O O Hf Hf O O O Ca O Sn O Sn Ca O O O O O O O O O O O Sn Sn Sn Sn", "tags": "0111001010010010101010111001010000101100101101000110011100100100110111011222112211222222211111112221222212221112211111212111122211211221212221111111111111111111111111", "positions_angstrom": [[5.513, 0.102, 5.443], [9.625, 0.716, 9.75], [2.338, 5.647, 12.709], [8.264, 7.503, 12.318], [1.048, 9.253, 6.206], [4.401, 6.578, 8.331], [4.331, 3.593, 9.582], [0.268, 1.223, 5.402], [5.879, 1.287, 12.397], [9.171, 1.807, 7.388], [7.974, 6.078, 5.274], [4.429, 1.999, 12.23], [6.774, 4.021, 6.252], [9.333, 6.546, 8.015], [9.387, 4.365, 15.944], [2.059, 8.61, 8.52], [9.916, 8.873, 10.878], [5.366, 3.629, 8.333], [9.262, 6.694, 9.648], [2.837, 3.448, 8.893], [5.15, 7.665, 9.268], [8.251, 4.642, 6.052], [1.339, 4.963, 10.355], [6.172, 6.896, 10.248], [2.581, 1.771, 15.151], [6.03, 10.327, 8.457], [4.247, 4.987, 6.289], [6.41, 0.193, 9.97], [10.263, 1.562, 8.54], [2.526, 8.725, 10.039], [8.074, 7.434, 7.46], [4.642, 2.486, 6.034], [9.298, 1.867, 5.768], [9.106, 3.44, 5.33], [0.339, 0.545, 12.085], [2.879, 0.58, 5.942], [6.573, 0.089, 11.58], [1.416, 6.096, 11.474], [4.71, 0.629, 7.916], [7.489, 8.835, 5.347], [5.975, 9.226, 12.197], [4.408, 0.924, 6.326], [1.878, 7.523, 10.903], [1.849, 0.885, 11.559], [7.22, 0.104, 7.403], [3.581, 6.385, 13.477], [5.75, 8.758, 8.22], [9.016, 5.047, 7.441], [2.831, 7.26, 6.386], [1.69, 2.397, 11.007], [2.117, 10.203, 10.493], [1.318, 0.357, 6.322], [1.547, 7.996, 7.112], [1.515, 3.463, 9.816], [4.288, 3.214, 13.27], [10.38, 6.355, 11.975], [7.268, 7.373, 6.027], [4.265, 6.544, 6.709], [4.552, 4.898, 10.513], [5.257, 3.793, 6.721], [1.049, 0.831, 7.859], [5.708, 5.723, 11.333], [5.643, 7.14, 6.067], [7.098, 10.354, 5.791], [4.458, 2.374, 10.639], [4.111, 8.524, 10.162], [0.276, 7.023, 7.395], [9.642, 10.445, 11.171], [4.861, 6.52, 12.509], [0.199, 3.044, 9.011], [8.124, 0.929, 5.13], [9.378, 7.369, 11.134], [2.221, 1.957, 20.038], [0.477, 1.889, 23.44], [0.478, 7.144, 23.438], [5.73, 3.042, 23.861], [3.148, 7.904, 13.907], [7.059, 8.47, 13.63], [9.231, 8.294, 23.863], [9.228, 9.729, 22.334], [0.483, 0.653, 19.693], [9.19, 10.095, 20.275], [2.222, 8.292, 23.864], [7.477, 7.146, 23.443], [7.477, 0.64, 21.853], [3.977, 0.64, 21.851], [2.228, 4.478, 22.341], [5.728, 8.293, 23.87], [9.228, 5.852, 23.811], [5.742, 4.739, 20.218], [5.863, 1.976, 19.722], [4.14, 9.846, 18.371], [5.772, 8.56, 18.724], [2.415, 8.72, 18.461], [7.581, 0.778, 19.717], [9.159, 4.744, 20.239], [7.481, 3.366, 22.046], [3.978, 5.891, 21.856], [0.481, 5.883, 21.858], [7.323, 1.78, 17.461], [0.479, 3.357, 22.049], [3.977, 7.142, 23.442], [5.725, 0.602, 23.808], [2.226, 9.727, 22.333], [4.207, 7.346, 18.018], [0.477, 8.607, 22.04], [2.23, 5.85, 23.812], [5.729, 4.482, 22.337], [4.068, 4.587, 18.303], [4.009, 0.85, 19.74], [9.206, 7.195, 19.819], [5.727, 9.73, 22.339], [9.231, 4.48, 22.34], [7.43, 5.844, 19.734], [5.705, 7.224, 20.144], [0.433, 9.451, 18.545], [2.304, 3.303, 18.498], [5.834, 9.987, 20.227], [2.226, 3.039, 23.869], [7.504, 9.802, 18.208], [3.978, 3.365, 22.052], [3.907, 2.067, 18.06], [2.182, 4.666, 20.124], [3.999, 6.009, 19.724], [0.226, 6.767, 17.77], [9.226, 0.599, 23.807], [3.978, 8.614, 22.054], [0.477, 0.633, 21.855], [2.154, 7.114, 19.65], [7.053, 10.028, 14.851], [7.476, 5.892, 21.859], [0.303, 4.212, 18.264], [0.521, 5.342, 16.366], [9.228, 3.041, 23.866], [5.726, 5.851, 23.811], [7.394, 4.318, 18.145], [7.478, 1.896, 23.436], [0.356, 5.834, 19.712], [7.477, 8.614, 22.052], [2.226, 0.597, 23.805], [3.976, 1.892, 23.437], [9.016, 3.121, 17.586], [2.316, 9.944, 20.144], [2.117, 9.333, 16.504], [9.245, 8.995, 16.342], [5.577, 6.0, 16.332], [0.58, 10.103, 14.478], [1.5, 8.429, 14.835], [3.18, 0.944, 12.474], [5.647, 3.166, 18.075], [8.246, 5.45, 13.549], [5.383, 3.649, 16.12], [8.195, 0.086, 11.909], [3.875, 5.518, 14.819], [9.611, 1.514, 16.224], [0.623, 6.697, 14.94], [6.93, 4.937, 11.948], [6.816, 6.864, 14.677], [7.238, 7.177, 18.046], [2.124, 4.123, 16.434], [1.184, 1.534, 17.851], [9.298, 1.913, 19.26], [1.132, 0.77, 16.006], [3.632, 3.459, 15.134], [9.236, 8.286, 18.172], [8.11, 0.159, 16.336]]}, "structure_after_r2SCAN": {"cell_angstrom": [10.5, 10.5, 29.0], "elements": "O O O O O O Si O O O O Si O Si O O O O O O Si Si O O O Si O O Si Si O O Si O O O Si Si O O O Si O Si O Si O O O O O Si Si Si O O Si Si O Si O Si O Si O O O Si O O O Si O Hf Hf O O Hf O Hf Hf O O Hf O O Hf O O O O O Hf Hf Hf O O O O O O Hf O Hf O O O Hf O Hf O Hf Hf Hf O O Hf O O O O O O Hf O O O O O O O O Hf O O O Hf Hf O O Hf Hf O O O Ca O Sn O Sn Ca O O O O O O O O O O O Sn Sn Sn Sn", "tags": "0111001010010010101010111001010000101100101101000110011100100100110111011222112211222222211111112221222212221112211111212111122211211221212221111111111111111111111111", "positions_angstrom": [[5.513, 0.102, 5.443], [9.672, 0.677, 9.74], [2.486, 5.6, 12.607], [8.225, 7.343, 12.277], [1.048, 9.253, 6.206], [4.401, 6.578, 8.331], [4.334, 3.563, 9.568], [0.268, 1.223, 5.402], [5.895, 1.225, 12.392], [9.171, 1.807, 7.388], [7.974, 6.078, 5.274], [4.457, 1.912, 12.138], [6.774, 4.021, 6.252], [9.333, 6.546, 8.015], [9.643, 3.946, 15.871], [2.059, 8.61, 8.52], [9.889, 8.863, 10.963], [5.366, 3.629, 8.333], [9.29, 6.687, 9.652], [2.837, 3.448, 8.893], [5.152, 7.665, 9.262], [8.251, 4.642, 6.052], [1.338, 4.974, 10.337], [6.179, 6.853, 10.208], [2.804, 1.479, 15.087], [6.03, 10.327, 8.457], [4.247, 4.987, 6.289], [6.447, 0.211, 9.952], [10.263, 1.562, 8.54], [2.53, 8.736, 10.032], [8.074, 7.434, 7.46], [4.642, 2.486, 6.034], [9.298, 1.867, 5.768], [9.106, 3.44, 5.33], [0.349, 0.58, 12.102], [2.879, 0.58, 5.942], [6.634, 0.056, 11.561], [1.476, 6.1, 11.457], [4.71, 0.629, 7.916], [7.489, 8.835, 5.347], [6.048, 9.164, 12.07], [4.408, 0.924, 6.326], [1.884, 7.551, 10.92], [1.852, 0.882, 11.54], [7.22, 0.104, 7.403], [3.731, 6.206, 13.474], [5.75, 8.758, 8.22], [9.016, 5.047, 7.441], [2.831, 7.26, 6.386], [1.718, 2.418, 11.03], [2.075, 10.208, 10.457], [1.318, 0.357, 6.322], [1.547, 7.996, 7.112], [1.519, 3.465, 9.82], [4.277, 3.157, 13.134], [10.441, 6.353, 11.992], [7.268, 7.373, 6.027], [4.265, 6.544, 6.709], [4.552, 4.851, 10.538], [5.257, 3.793, 6.721], [1.049, 0.831, 7.859], [5.789, 5.639, 11.258], [5.643, 7.14, 6.067], [7.098, 10.354, 5.791], [4.495, 2.302, 10.56], [4.113, 8.514, 10.168], [0.276, 7.023, 7.395], [9.661, 10.456, 11.185], [5.074, 6.474, 12.553], [0.195, 3.036, 9.038], [8.124, 0.929, 5.13], [9.4, 7.339, 11.145], [2.503, 1.532, 19.93], [0.767, 1.452, 23.342], [0.768, 6.707, 23.34], [6.02, 2.605, 23.764], [3.331, 7.695, 13.989], [6.804, 8.023, 13.502], [9.521, 7.856, 23.765], [9.518, 9.292, 22.236], [0.755, 0.244, 19.598], [9.46, 9.649, 20.17], [2.512, 7.854, 23.766], [7.767, 6.708, 23.345], [7.767, 0.203, 21.756], [4.267, 0.202, 21.754], [2.518, 4.041, 22.243], [6.018, 7.856, 23.773], [9.518, 5.414, 23.714], [6.035, 4.313, 20.138], [6.151, 1.53, 19.546], [4.419, 9.415, 18.268], [6.059, 8.126, 18.63], [2.692, 8.29, 18.376], [7.854, 0.342, 19.646], [9.445, 4.314, 20.145], [7.771, 2.929, 21.949], [4.268, 5.454, 21.758], [0.771, 5.445, 21.761], [7.568, 1.38, 17.203], [0.769, 2.92, 21.951], [4.267, 6.705, 23.345], [6.015, 0.165, 23.71], [2.516, 9.29, 22.235], [4.5, 6.916, 17.931], [0.767, 8.169, 21.942], [2.52, 5.412, 23.715], [6.019, 4.045, 22.239], [4.383, 4.141, 18.207], [4.287, 0.418, 19.63], [9.494, 6.764, 19.737], [6.017, 9.293, 22.241], [9.521, 4.043, 22.242], [7.723, 5.389, 19.636], [5.997, 6.795, 20.043], [0.719, 9.033, 18.51], [2.573, 2.893, 18.403], [6.119, 9.551, 20.129], [2.516, 2.602, 23.772], [7.778, 9.405, 18.084], [4.268, 2.928, 21.954], [4.162, 1.63, 17.945], [2.482, 4.237, 20.024], [4.299, 5.567, 19.631], [0.522, 6.407, 17.692], [9.516, 0.162, 23.709], [4.268, 8.176, 21.956], [0.767, 0.196, 21.757], [2.452, 6.683, 19.556], [7.213, 9.469, 14.784], [7.766, 5.455, 21.761], [0.568, 3.828, 18.178], [0.738, 4.966, 16.297], [9.518, 2.604, 23.768], [6.016, 5.414, 23.713], [7.652, 3.853, 18.041], [7.768, 1.459, 23.338], [0.642, 5.42, 19.62], [7.767, 8.176, 21.954], [2.516, 0.16, 23.707], [4.266, 1.455, 23.339], [9.28, 2.669, 17.442], [2.61, 9.523, 20.042], [2.294, 8.994, 16.446], [9.6, 8.629, 16.28], [5.809, 5.575, 16.28], [0.85, 9.802, 14.324], [1.581, 8.088, 14.82], [3.213, 0.871, 12.403], [5.922, 2.69, 17.873], [8.402, 5.187, 13.396], [5.589, 3.253, 15.954], [8.232, 0.189, 11.891], [4.026, 5.275, 14.766], [9.849, 1.07, 16.086], [0.788, 6.324, 14.863], [7.014, 4.81, 11.79], [6.979, 6.41, 14.619], [7.557, 6.763, 17.969], [2.376, 3.807, 16.374], [1.389, 1.18, 17.752], [9.534, 1.468, 19.141], [1.384, 0.421, 15.898], [3.807, 3.193, 15.042], [9.515, 7.91, 18.12], [8.35, -0.3, 16.176]]}, "run_times": ["melt and quench of 2 cells with the learned potential PET-MAD, 64 runs (166 atoms): 2,030 to 5,473 s each on 4 vCPUs (AMD EPYC, Intel Xeon).", "r²SCAN relaxation, 126 runs (166 atoms): 122 to 878 s each on 16 vCPUs (AMD EPYC, Intel Xeon).", "HSE06 single point, 4 runs (166 atoms): 543 to 712 s each on 16 vCPUs (AMD EPYC, Intel Xeon)."]}